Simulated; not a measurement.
{"material": "amorphous Sr₀.₈Si₀.₂O₁.₂ on monolayer MoS₂", "family": "amorphous insulators on monolayer channels", "design": {"channel": "MoS2", "host": "Sr", "guest": "Si", "share": 0.2, "nitrogen": 0}, "what": "one periodic stack of amorphous Sr₀.₈Si₀.₂O₁.₂ and monolayer MoS₂, with two interfaces", "formula": "Mo12Sr40H8O64S24Si10", "method": "A stack is periodic, with one perfect trigonal prismatic sheet of 12 formula units between the two faces of a film of the insulator. The film was melted and quenched alone by the learned potential PET-MAD, with every mass set to 25 u, and four hydrogens on each face, which extra anions balance (two H₂O in an oxide). Restraints kept it within 21 Å, the anions apart, and each hydrogen on an anion near its face. That potential, with D3's dispersion, laid the sheet on the film and set the stack's height. Then r²SCAN+rVV10 relaxed its atoms for up to about eight steps at Γ, and r²SCAN at one other k-point lined up the sheet and the film's middle by the potentials at their atoms. The insulator's edges are medians over 6 cells of the glass alone, which PET-MAD quenched and r²SCAN relaxed. They are from PBE0 with 1/ε∞ of exact exchange, in one snapshot of PET-MAD's zero-point and 300 K vibrations. The sheet is cut from the 2H crystal, as r²SCAN+rVV10 relaxes that. Its edges are the free sheet's in HSE06, each moved as spin–orbit coupling moves r²SCAN's. The code is our DFT code, but for the crystal, the spin–orbit shifts and the glass's ε∞, which are VASP's.", "check_against_measurements": {"summary": "This method failed its check, against 20 barriers for holes by photoemission on MoS₂ and WS₂ of one or more layers. A change of insulator was 1.31 eV off (root mean square), where 0.5 was allowed and predicting no change gives 1.28. The values were 1.0 eV off, and the worst, one each of TiO₂ and ZnO, 2.5 eV. Three changes of channel on silica were 0.95 eV off, against 0.57. Six conduction edges by internal photoemission were from 0.4 eV too low to 1.4 eV too high. These figures are from before hydrogen was tethered to the anions in the melt. The channel's gap, which the barrier for electrons subtracts, is unchecked, as are the density, the permittivity and the bonds.", "properties": {}}, "caveats": ["The barriers rest on the dipoles of the film's faces, which the potential and the assumed amount of hydrogen set, and the standard errors leave that out. The potential feels no long-range field, and nothing keeps a film unpolarised. So a stack's barriers are for the film's middle, between faces whose own can differ by 2 eV. An insulator that is grown on a sheet may meet it quite differently, and its screening of the sheet's gap isn't included.", "A stack has a gap if r²SCAN gives it over 0.3 eV at its one k-point. The others are averaged in, and the mean is unsound if they are the majority.", "By our own rule, a cell is partly crystallised if its cations' strongest Bragg peak is over half a perfect crystal's. Glassy ones have 0.15 to 0.4 of it, and some lie between.", "The hybrid's gaps of these glasses can miss those of real films by about 2 eV either way. Silica's is 9.9 eV against a measured 8.9 (Afanas'ev and Stesmans, 2000).", "The quick quench leaves defects in some films, such as molecules of water, or silicon with under four anions."], "this_stack": {"electron_barrier_ev": 3.266, "hole_barrier_ev": -0.268, "r2scan_gap_at_one_k_point_ev": 0.502}, "mean_of_all_stacks": {"electron_barrier_ev": null, "hole_barrier_ev": null, "percent_with_a_gap": 6.25}, "partly_crystallised": false, "strongest_bragg_peak_of_the_cations": 0.253, "closest_pair_across_without_hydrogen": {"atoms": "S–O", "angstrom": 2.88}, "hydrogens_on_no_anion": 0, "oxygens_with_two_or_more_hydrogens": 0, "silicons_with_under_four_anions": 0, "quench_ps": 15.6, "structure_from_learned_potential": {"lattice_angstrom": [[11.0, 0.0, 0.0], [-5.5, 9.526, 0.0], [0.0, 0.0, 26.734]], "sites_fractional": [["Mo", 0.176, 0.6572, 0.045], ["S", 0.8417, 0.3236, 0.985], ["S", 0.8406, 0.3212, 0.1009], ["Mo", 0.3407, 0.9897, 0.0441], ["S", 0.0103, 0.657, 0.9869], ["S", 0.0075, 0.6558, 0.1026], ["Mo", 0.1755, 0.1564, 0.0441], ["S", 0.84, 0.8238, 0.9879], ["S", 0.8425, 0.8258, 0.1022], ["Mo", 0.3408, 0.4887, 0.0452], ["S", 0.0089, 0.1563, 0.9859], ["S", 0.0094, 0.1579, 0.102], ["Mo", 0.5065, 0.8225, 0.0448], ["S", 0.1767, 0.4912, 0.987], ["S", 0.1732, 0.4887, 0.103], ["Mo", 0.506, 0.3218, 0.0441], ["S", 0.1742, 0.9893, 0.9859], ["S", 0.1754, 0.9912, 0.1027], ["Mo", 0.6729, 0.6568, 0.0452], ["S", 0.3409, 0.3234, 0.9864], ["S", 0.3412, 0.322, 0.1029], ["Mo", 0.8415, 0.9917, 0.0446], ["S", 0.5057, 0.6549, 0.9875], ["S", 0.5067, 0.6568, 0.1034], ["Mo", 0.6734, 0.1564, 0.0433], ["S", 0.3412, 0.8229, 0.9864], ["S", 0.342, 0.8247, 0.1027], ["Mo", 0.8419, 0.4893, 0.0439], ["S", 0.5061, 0.1563, 0.9857], ["S", 0.5082, 0.1568, 0.1021], ["Mo", 0.0097, 0.8242, 0.0447], ["S", 0.6738, 0.4909, 0.9866], ["S", 0.6739, 0.4884, 0.1019], ["Mo", 0.0083, 0.323, 0.0436], ["S", 0.6735, 0.9884, 0.9864], ["S", 0.674, 0.9915, 0.1024], ["Si", 0.3136, 0.1721, 0.5717], ["Si", 0.7417, 0.793, 0.2709], ["Sr", 0.0942, 0.5677, 0.2291], ["Sr", 0.2219, 0.9949, 0.47], ["Sr", 0.1342, 0.2421, 0.4516], ["O", 0.8633, 0.1342, 0.2049], ["O", 0.8886, 0.0989, 0.5653], ["O", 0.2155, 0.1901, 0.5298], ["O", 0.1293, 0.1331, 0.7358], ["O", 0.3348, 0.4221, 0.3929], ["O", 0.6237, 0.7381, 0.6989], ["Sr", 0.3525, 0.276, 0.6861], ["O", 0.4579, 0.2112, 0.4475], ["O", 0.3868, 0.4309, 0.8513], ["Sr", 0.5502, 0.6733, 0.3661], ["O", 0.0598, 0.5715, 0.4102], ["O", 0.9007, 0.9208, 0.28], ["Sr", 0.6125, 0.2609, 0.5361], ["O", 0.9082, 0.919, 0.7808], ["O", 0.6375, 0.7247, 0.5237], ["Si", 0.0181, 0.5366, 0.7504], ["Sr", 0.6196, 0.9024, 0.634], ["O", 0.1883, 0.6252, 0.7568], ["Sr", 0.4753, 0.3249, 0.3701], ["O", 0.6547, 0.5979, 0.7751], ["O", 0.7167, 0.7387, 0.2106], ["Si", 0.6241, 0.2101, 0.3114], ["O", 0.7403, 0.5126, 0.5275], ["O", 0.4598, 0.6403, 0.5985], ["O", 0.1643, 0.5985, 0.59], ["Sr", 0.9439, 0.5875, 0.5895], ["Sr", 0.5658, 0.9928, 0.8709], ["O", 0.7098, 0.2552, 0.3645], ["Sr", 0.9276, 0.3179, 0.6654], ["O", 0.6696, 0.557, 0.4076], ["Sr", 0.2958, 0.6143, 0.6729], ["Sr", 0.8256, 0.5525, 0.342], ["O", 0.6198, 0.3463, 0.2916], ["Sr", 0.5155, 0.0289, 0.4138], ["Sr", 0.7492, 0.947, 0.4778], ["O", 0.7979, 0.0798, 0.682], ["O", 0.6202, 0.7804, 0.8757], ["O", 0.4421, 0.3271, 0.5869], ["O", 0.1278, 0.899, 0.7665], ["Sr", 0.3654, 0.9436, 0.7446], ["O", 0.5991, 0.4857, 0.6879], ["Sr", 0.6506, 0.5907, 0.6041], ["Sr", 0.8964, 0.9708, 0.8735], ["O", 0.9755, 0.9624, 0.4676], ["O", 0.1501, 0.3325, 0.6595], ["O", 0.4611, 0.8303, 0.5345], ["O", 0.8135, 0.1208, 0.8456], ["Sr", 0.7378, 0.9848, 0.7622], ["Sr", 0.8789, 0.358, 0.8526], ["Sr", 0.8278, 0.0653, 0.3371], ["Sr", 0.5167, 0.4638, 0.4795], ["O", 0.9588, 0.3674, 0.7599], ["Si", 0.8534, 0.2551, 0.2389], ["O", 0.695, 0.6453, 0.2989], ["Sr", 0.6681, 0.5632, 0.861], ["O", 0.5127, 0.8868, 0.7915], ["Sr", 0.8721, 0.34, 0.4326], ["O", 0.366, 0.5613, 0.5058], ["O", 0.0195, 0.3399, 0.5098], ["Sr", 0.4296, 0.859, 0.2788], ["O", 0.7494, 0.1651, 0.4977], ["Si", 0.1522, 0.7315, 0.3857], ["O", 0.0392, 0.7852, 0.3781], ["Sr", 0.0011, 0.068, 0.6605], ["Sr", 0.8887, 0.7292, 0.7224], ["O", 0.3214, 0.592, 0.2722], ["Sr", 0.8781, 0.7037, 0.4617], ["O", 0.3444, 0.9633, 0.8562], ["Si", 0.0797, 0.013, 0.7792], ["O", 0.9129, 0.7467, 0.8838], ["O", 0.2182, 0.7225, 0.3325], ["Sr", 0.089, 0.8633, 0.2871], ["O", 0.9858, 0.2439, 0.3919], ["O", 0.9645, 0.5512, 0.694], ["Sr", 0.6786, 0.3737, 0.755], ["Sr", 0.1255, 0.7636, 0.8438], ["O", 0.2751, 0.8298, 0.4258], ["Sr", 0.2157, 0.4048, 0.5752], ["O", 0.2442, 0.8376, 0.2236], ["Sr", 0.1948, 0.6427, 0.4953], ["O", 0.406, 0.8674, 0.6645], ["O", 0.3961, 0.5075, 0.7371], ["O", 0.2128, 0.0834, 0.6185], ["O", 0.9324, 0.5782, 0.7901], ["Si", 0.4797, 0.6936, 0.5401], ["Si", 0.8764, 0.2284, 0.5409], ["Sr", 0.73, 0.5082, 0.222], ["O", 0.8464, 0.3709, 0.2052], ["O", 0.153, 0.5338, 0.8599], ["Sr", 0.9949, 0.9403, 0.5575], ["O", 0.6354, 0.8449, 0.289], ["O", 0.4704, 0.0772, 0.3246], ["O", 0.8937, 0.7801, 0.6284], ["Sr", 0.1601, 0.4485, 0.3444], ["O", 0.7039, 0.1574, 0.2718], ["O", 0.6537, 0.3402, 0.8452], ["O", 0.0803, 0.7801, 0.5244], ["Sr", 0.3919, 0.1921, 0.8386], ["Sr", 0.284, 0.8611, 0.5931], ["Si", 0.5654, 0.5856, 0.7249], ["O", 0.449, 0.1931, 0.7496], ["O", 0.1306, 0.1024, 0.8314], ["O", 0.6459, 0.9125, 0.3984], ["Sr", 0.1617, 0.3356, 0.7835], ["O", 0.3735, 0.0766, 0.5475], ["O", 0.9823, 0.3262, 0.2781], ["Sr", 0.4002, 0.655, 0.8138], ["O", 0.9434, 0.6345, 0.2639], ["O", 0.8324, 0.3105, 0.5815], ["H", 0.2619, 0.8792, 0.1909], ["H", 0.897, 0.0802, 0.2227], ["H", 0.379, 0.5671, 0.2527], ["H", 0.7444, 0.8089, 0.185], ["H", 0.9291, 0.7441, 0.9189], ["H", 0.5963, 0.7518, 0.91], ["H", 0.1744, 0.5217, 0.8938], ["H", 0.3399, 0.4155, 0.883]]}, "structure_after_r2scan": {"lattice_angstrom": [[11.0, 0.0, 0.0], [-5.5, 9.526, 0.0], [0.0, 0.0, 26.734]], "sites_fractional": [["Mo", 0.1812, 0.6199, 0.0422], ["S", 0.8468, 0.2862, 0.9834], ["S", 0.8476, 0.2863, 0.1008], ["Mo", 0.3472, 0.9528, 0.0418], ["S", 0.0144, 0.6192, 0.9838], ["S", 0.0145, 0.6196, 0.1008], ["Mo", 0.1809, 0.1178, 0.0419], ["S", 0.8446, 0.7866, 0.9857], ["S", 0.849, 0.786, 0.1014], ["Mo", 0.347, 0.452, 0.0427], ["S", 0.0129, 0.1182, 0.9842], ["S", 0.0156, 0.1204, 0.101], ["Mo", 0.5135, 0.7861, 0.0431], ["S", 0.1809, 0.4524, 0.9841], ["S", 0.1799, 0.4527, 0.101], ["Mo", 0.5135, 0.2851, 0.0421], ["S", 0.1832, 0.953, 0.9822], ["S", 0.1816, 0.9531, 0.1007], ["Mo", 0.6792, 0.6191, 0.0435], ["S", 0.347, 0.2848, 0.9834], ["S", 0.3467, 0.2845, 0.1006], ["Mo", 0.8472, 0.9534, 0.0437], ["S", 0.5134, 0.6192, 0.9847], ["S", 0.512, 0.6184, 0.1017], ["Mo", 0.6803, 0.1208, 0.0429], ["S", 0.3481, 0.7866, 0.9832], ["S", 0.3468, 0.7864, 0.1009], ["Mo", 0.8474, 0.4521, 0.0425], ["S", 0.5126, 0.119, 0.9831], ["S", 0.5127, 0.1191, 0.1011], ["Mo", 0.0156, 0.7874, 0.0424], ["S", 0.6809, 0.4539, 0.9842], ["S", 0.6802, 0.4512, 0.1009], ["Mo", 0.0133, 0.2859, 0.0423], ["S", 0.681, 0.9539, 0.9851], ["S", 0.6799, 0.9537, 0.1017], ["Si", 0.3128, 0.1885, 0.5719], ["Si", 0.7334, 0.8058, 0.2701], ["Sr", 0.0837, 0.5759, 0.2286], ["Sr", 0.2185, 0.0051, 0.4714], ["Sr", 0.1302, 0.2552, 0.4518], ["O", 0.8581, 0.1464, 0.2014], ["O", 0.895, 0.1219, 0.5703], ["O", 0.2194, 0.209, 0.5288], ["O", 0.1443, 0.141, 0.732], ["O", 0.3317, 0.4368, 0.3926], ["O", 0.6053, 0.7488, 0.7057], ["Sr", 0.3622, 0.2849, 0.6864], ["O", 0.4555, 0.2198, 0.4469], ["O", 0.4396, 0.4588, 0.8694], ["Sr", 0.5496, 0.685, 0.3671], ["O", 0.0477, 0.5794, 0.4092], ["O", 0.8929, 0.9349, 0.2769], ["Sr", 0.6091, 0.2716, 0.5345], ["O", 0.9187, 0.943, 0.7781], ["O", 0.6294, 0.7268, 0.5224], ["Si", 0.007, 0.5489, 0.7505], ["Sr", 0.628, 0.9097, 0.6348], ["O", 0.177, 0.6257, 0.7544], ["Sr", 0.4685, 0.3342, 0.37], ["O", 0.6503, 0.6125, 0.7788], ["O", 0.7051, 0.7523, 0.2092], ["Si", 0.6163, 0.2178, 0.3095], ["O", 0.7389, 0.5238, 0.5278], ["O", 0.46, 0.6532, 0.5998], ["O", 0.1629, 0.6086, 0.5916], ["Sr", 0.9446, 0.6008, 0.5903], ["Sr", 0.5639, 0.9991, 0.8766], ["O", 0.7055, 0.2574, 0.3618], ["Sr", 0.905, 0.3217, 0.6664], ["O", 0.6639, 0.5639, 0.4075], ["Sr", 0.3, 0.6293, 0.6742], ["Sr", 0.8201, 0.5616, 0.3424], ["O", 0.6129, 0.3564, 0.2916], ["Sr", 0.5061, 0.0348, 0.4116], ["Sr", 0.7408, 0.9533, 0.4789], ["O", 0.7904, 0.0849, 0.689], ["O", 0.6391, 0.7958, 0.8766], ["O", 0.4441, 0.3411, 0.5881], ["O", 0.1431, 0.918, 0.7728], ["Sr", 0.3687, 0.9577, 0.7394], ["O", 0.6047, 0.505, 0.69], ["Sr", 0.6475, 0.5974, 0.603], ["Sr", 0.9097, 0.987, 0.8705], ["O", 0.971, 0.9727, 0.4705], ["O", 0.1358, 0.3501, 0.6682], ["O", 0.458, 0.8365, 0.5324], ["O", 0.8037, 0.1191, 0.8472], ["Sr", 0.7126, 0.9692, 0.7657], ["Sr", 0.8859, 0.3605, 0.8519], ["Sr", 0.8188, 0.0796, 0.3362], ["Sr", 0.509, 0.4717, 0.4796], ["O", 0.9359, 0.3772, 0.7599], ["Si", 0.8428, 0.265, 0.2356], ["O", 0.6919, 0.6589, 0.2977], ["Sr", 0.7079, 0.5848, 0.8616], ["O", 0.4743, 0.8813, 0.8018], ["Sr", 0.8639, 0.3459, 0.432], ["O", 0.3551, 0.5632, 0.5088], ["O", 0.0173, 0.3549, 0.5101], ["Sr", 0.4174, 0.8644, 0.2777], ["O", 0.7485, 0.1735, 0.4994], ["Si", 0.1421, 0.7398, 0.3849], ["O", 0.0305, 0.7951, 0.3767], ["Sr", 0.994, 0.0777, 0.6628], ["Sr", 0.884, 0.7443, 0.7228], ["O", 0.3075, 0.5979, 0.2676], ["Sr", 0.8731, 0.713, 0.4633], ["O", 0.3414, 0.9902, 0.8862], ["Si", 0.0923, 0.0327, 0.7789], ["O", 0.9524, 0.7747, 0.8844], ["O", 0.2075, 0.7292, 0.3316], ["Sr", 0.078, 0.8723, 0.2864], ["O", 0.9828, 0.2559, 0.3907], ["O", 0.9471, 0.5619, 0.6951], ["Sr", 0.6827, 0.387, 0.7573], ["Sr", 0.1574, 0.778, 0.8414], ["O", 0.2645, 0.8364, 0.4254], ["Sr", 0.2047, 0.4107, 0.5791], ["O", 0.2328, 0.8449, 0.2212], ["Sr", 0.1867, 0.6452, 0.4945], ["O", 0.4145, 0.8833, 0.6627], ["O", 0.3917, 0.5066, 0.7396], ["O", 0.2085, 0.1073, 0.6188], ["O", 0.9345, 0.5997, 0.7928], ["Si", 0.4738, 0.6987, 0.5405], ["Si", 0.8757, 0.2433, 0.5419], ["Sr", 0.7204, 0.5205, 0.2231], ["O", 0.8362, 0.3798, 0.2004], ["O", 0.1649, 0.5336, 0.8584], ["Sr", 0.9963, 0.9557, 0.5592], ["O", 0.6262, 0.8553, 0.2891], ["O", 0.4619, 0.0854, 0.3225], ["O", 0.8798, 0.8037, 0.6311], ["Sr", 0.1535, 0.4589, 0.3429], ["O", 0.6929, 0.167, 0.2675], ["O", 0.6646, 0.3495, 0.8476], ["O", 0.0786, 0.7906, 0.5264], ["Sr", 0.3987, 0.2118, 0.8431], ["Sr", 0.2938, 0.869, 0.5894], ["Si", 0.5613, 0.5949, 0.7278], ["O", 0.456, 0.2025, 0.7518], ["O", 0.1404, 0.1301, 0.8292], ["O", 0.6422, 0.9238, 0.3989], ["Sr", 0.1435, 0.3464, 0.7646], ["O", 0.3696, 0.0892, 0.5489], ["O", 0.9699, 0.3374, 0.2754], ["Sr", 0.4145, 0.6458, 0.8196], ["O", 0.934, 0.6425, 0.263], ["O", 0.8301, 0.327, 0.5814], ["H", 0.2483, 0.8932, 0.1898], ["H", 0.886, 0.0893, 0.2205], ["H", 0.3672, 0.5736, 0.249], ["H", 0.7319, 0.8275, 0.1856], ["H", 0.9959, 0.7984, 0.9169], ["H", 0.6067, 0.7482, 0.9082], ["H", 0.1816, 0.5071, 0.891], ["H", 0.3777, 0.4363, 0.8977]]}, "definitions": "The barrier for holes is the channel's valence edge less the insulator's, and that for electrons is the insulator's conduction edge less the channel's. By our own rule, the glass's valence edge passes over one filled level for every 20 anions, which in oxides usually puts it 0.2 to 0.7 eV under the highest, and with nitrogen can put it further. Its conduction edge passes over up to as many empty levels that are spread over fewer than ten atoms.", "notes_on_the_results": {"why_null": "Most of this design's stacks have no gap, so charge can cross their interfaces and pin the line-up. The mean barriers are left null, as are those of each stack with no gap."}, "run_times": ["r²SCAN and HSE06 on the channel in our DFT code, 2 runs (3 to 12 atoms): 8 to 30 s each on 16 vCPUs (AMD EPYC, Intel Xeon).", "melt, quench and vibrations of the glass with PET-MAD, 6 runs (99 atoms): 1,245 to 2,985 s each on 4 vCPUs (AMD EPYC).", "r²SCAN relaxation of the glass in our DFT code, 6 runs (99 atoms): 154 to 745 s each on 16 vCPUs (AMD EPYC, Intel Xeon).", "levels of the glass in our DFT code, once with HSE06 and twice with dielectric-dependent PBE0, 6 runs (99 atoms): 181 to 401 s each on 16 vCPUs (AMD EPYC, Intel Xeon).", "melt and quench of the film with PET-MAD, 16 runs (122 atoms): 2,081 to 2,317 s each on 4 vCPUs (AMD EPYC).", "relaxation of the sheet on the film with PET-MAD and D3, 16 runs (158 atoms): 270 to 605 s each on 4 vCPUs (AMD EPYC, Intel Xeon).", "r²SCAN+rVV10 relaxation of the stack in our DFT code, 16 runs (158 atoms): 66 to 121 s each on 16 vCPUs (AMD EPYC, Intel Xeon)."]}